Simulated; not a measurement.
{"formula": "Hf", "space_group": "Im-3m", "property": "electron–phonon coupling and superconductivity", "method": {"name": "An attempt at harmonic phonons and their coupling to the electrons by linear response in PBEsol, with spin–orbit coupling", "program": "dft", "known_error": "In our tests on 11 heavy superconductors it gave 0.4 to 3.4 times the measured transition temperatures, and typically 0.8 times."}, "notes": ["The second relaxation has no spin–orbit coupling.", "It's in PBEsol since we don't run r²SCAN's linear response with spin–orbit coupling.", "The remaining notes are on the crystal's structure and ground state.", "A real form can lie above another if it is made at high pressure or temperature. DFT can also misrank two forms, as r²SCAN puts rutile above anatase, and hcp Co above bcc."], "values": {"electron_phonon_coupling_lambda": null, "superconducting_temperature_K": null}, "structure": {"cell": {"a": 3.539}, "sites": [["Hf", "2a", 0, 0, 0]], "relaxed_in": "r²SCAN", "starting_structure": "a calculated one from the Materials Project"}, "ground_state": {"method": "r²SCAN", "program": "dft", "energy_above_hull_meV_per_atom": 208, "magnetic_order": "none"}, "notes_on_the_results": {"notes": ["No value is given. In PBEsol it has an imaginary harmonic phonon, of 9.9i meV at q = (0.4, 0.4, 0) in the reciprocal axes of the cell that is given. The crystal may distort, or be held by its atoms' own motion, or the functional may be wrong. In that phonon, Hf has 100% of the atoms' mean square displacement. Of the mean square motion between Hf and its nearest neighbours (Hf), nearly all is across the bonds. For the linear response, the crystal was first relaxed again in PBEsol, where its volume is 4.1% smaller.", "The remaining notes are on the crystal's structure and ground state.", "Another structure of this formula, a measured one (COD 1539076) in space group P6_3/mmc, lies 208 meV per atom below the crystal."]}, "run_times": {"this_property": ["PBEsol single point (1 atom, 8×8×8 k-mesh): 4 s on 4 vCPUs (Intel Xeon).", "PBEsol relaxation, 2 runs (1 atom): 7 s (16×16×16 k-mesh, 5 steps) and 8 s (22×22×22 k-mesh, 4 steps) on 4 vCPUs (Intel Xeon).", "PBEsol+SOC DFPT electron–phonon coupling with its ground state, Boltzmann resistivity and Eliashberg equations, stopped early after an imaginary phonon (1 atom, 15×15×15 k-mesh, 5×5×5 q-mesh): 68 s on 60 vCPUs (Intel Xeon).", "Together these used 69 vCPU-minutes."]}}